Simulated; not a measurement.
{"formula": "Y2Ni3GaSn4", "space_group": "P-4m2", "property": "electric field gradients and quadrupole couplings", "method": {"name": "r²SCAN", "program": "our DFT code", "known_error": "In our tests on 74 crystals, 83 quadrupole couplings of various elements lay typically 10% from the measured ones, and within 25% four times in five, though small ones can be far off."}, "notes": ["The gradients are for atoms at rest. Vzz is the tensor's principal value of largest size. A coupling is the size of eQVzz/h, for the isotope's tabulated quadrupole moment Q (Stone, IAEA, INDC(NDS)-0833, 2021). A site's number counts its element's sites in the structure's order.", "Spin–orbit coupling is left out, which can move the gradients at and beside Sn. In our tests it moved some heavy elements' by next to nothing, and Bi's in Bi₂Se₃ by over half."], "caution": "Some of these results are doubtful; see the notes after them.", "structure": {"cell": {"a": 4.221, "c": 11.06}, "sites": [["Y", "2g", 0, 0.5, 0.257], ["Ni", "1a", 0, 0, 0], ["Ni", "2g", 0, 0.5, 0.6328], ["Ga", "1b", 0.5, 0.5, 0], ["Sn", "1c", 0.5, 0.5, 0.5], ["Sn", "1d", 0, 0, 0.5], ["Sn", "2g", 0, 0.5, 0.8544]], "relaxed_in": "r²SCAN", "starting_structure": "a guess, made by putting other elements into a known structure and scaling its cell"}, "values": {"sites": {"Y": {"Vzz_1e21_V_per_m2": 4.79, "asymmetry": 0.18}, "Ni1": {"Vzz_1e21_V_per_m2": -0.37, "asymmetry": 0.0, "isotope": "61Ni", "quadrupole_coupling_size_MHz": 1.47, "highest_NQR_line_MHz": 0.734}, "Ni2": {"Vzz_1e21_V_per_m2": -2.2, "asymmetry": 0.42, "isotope": "61Ni", "quadrupole_coupling_size_MHz": 8.63, "highest_NQR_line_MHz": 4.44}, "Ga": {"Vzz_1e21_V_per_m2": -2.74, "asymmetry": 0.0, "Vzz_axis": "along c", "isotope": "69Ga", "quadrupole_coupling_size_MHz": 11.3, "highest_NQR_line_MHz": 5.66}, "Sn1": {"Vzz_1e21_V_per_m2": -12.8, "asymmetry": 0.0}, "Sn2": {"Vzz_1e21_V_per_m2": -13.6, "asymmetry": 0.0}, "Sn3": {"Vzz_1e21_V_per_m2": 8.98, "asymmetry": 0.48}}}, "ground_state": {"method": "r²SCAN", "program": "our DFT code", "energy_above_hull_meV_per_atom": 106, "magnetic_order": "none"}, "notes_on_the_results": {"notes": ["By Löwdin's projections, Ga's p orbital along the axis of Vzz holds 0.81 electrons, and the two across it 0.79 each on average. These counts move charge from anions to cations, so they compare only between sites with like neighbours, and to about 0.03 electron. In our tests an imbalance of under 0.2 electron followed the gradient poorly.", "The gradient at Ni1 and Ni2 is less sure than the known error says. In our repeats of gradients over 0.3 × 10²¹ V/m² that passed our other checks, our DFT code's and VASP's sizes differed by over a quarter at 17 of 48 sites of Ni and 12 of 44 of Ir, against 4% of all others.", "At Y, Ni1, Ni2, Sn1, Sn2 and Sn3, a coarser mesh of k-points may change the gradient by up to a quarter, or by 0.04 × 10²¹ V/m² where it is small."]}, "run_times": {"this_property": ["Our DFT code, r²SCAN single point with electric field gradients, 2 runs (10 atoms): 13 s (968 k-points) and 37 s (1,960 k-points) on 16 vCPUs (AMD EPYC).", "Our DFT code, r²SCAN single point (10 atoms, 432 k-points): 67 s on 4 vCPUs (AMD EPYC).", "Together these used 18 vCPU-minutes."]}}